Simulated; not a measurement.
{"formula": "CuAuNb2S4", "space_group": "P-3m1", "property": "elastic stiffness", "method": {"name": "r²SCAN, from the stresses under strains of about 1% with the atoms relaxed, at 0 K", "program": "dft", "known_error": "In our tests of r²SCAN on semiconductors and insulators without moments, the bulk modulus was typically 6% from the measured one (167 crystals), and the shear modulus 4%, mostly too high (57). The strained cells have tetrahedra with Blöchl's correction."}, "notes": ["The constants are the independent ones, in Voigt's notation, with x along a and y in the plane of a and b.", "The first three moduli are a polycrystal's, as Hill's means of Reuss's and Voigt's bounds, and they give the sound speeds and the Debye temperature. The hydrostatic bulk modulus is a single crystal's, in the limit of zero pressure. The minimum conductivity is Cahill's estimate of what vibrations alone would carry in the same solid fully disordered, at high temperature, and isn't the crystal's.", "An elastically stable crystal can still have unstable vibrations.", "The values leave out spin–orbit coupling.", "The remaining notes are on the crystal's structure and ground state.", "r²SCAN puts Cu's and Ag's filled d levels too high, so such a compound's gap is typically 0.6 to 1.1 eV too narrow, and can close.", "With spin–orbit coupling a gap in r²SCAN is usually too narrow, so it needn't be nearer the real one than the gap without."], "caution": "Some of these results are doubtful; see the notes after them.", "structure": {"cell": {"a": 3.353, "c": 15.095}, "sites": [["Cu", "1a", 0, 0, 0], ["Au", "1b", 0, 0, 0.5], ["Nb", "2d", "1/3", "2/3", 0.2445], ["S", "2c", 0, 0, 0.1418], ["S", "2c", 0, 0, 0.3463]], "relaxed_in": "r²SCAN", "starting_structure": "a calculated one from the Open Quantum Materials Database"}, "values": {"bulk_modulus_GPa": 112, "shear_modulus_GPa": 42.3, "young_modulus_GPa": 113, "poisson_ratio": 0.33, "elastically_stable": true, "elastic_constants_GPa": {"C11": 163, "C12": 45.0, "C13": 73.9, "C33": 396, "C44": 16.9, "C14": 0.3}, "density_g_per_cm3": 6.49, "hydrostatic_bulk_modulus_GPa": 101, "bulk_modulus_bounds_GPa": [101, 123], "shear_modulus_bounds_GPa": [30.8, 53.8], "universal_anisotropy_index": 3.9, "bulk_over_shear_modulus": 2.65, "young_moduli_along_x_y_z_GPa": [143, 143, 343], "linear_compressibilities_along_x_y_z_per_TPa": [4.51, 4.51, 0.84], "longitudinal_sound_speed_km_per_s": 5.1, "transverse_sound_speed_km_per_s": 2.55, "mean_sound_speed_km_per_s": 2.86, "debye_temperature_K": 323, "minimum_lattice_thermal_conductivity_W_per_m_K": 0.82}, "ground_state": {"method": "r²SCAN", "program": "dft", "energy_above_hull_meV_per_atom": 56, "magnetic_order": "none"}, "notes_on_the_results": {"notes": ["The crystal is so anisotropic that its polycrystal's shear modulus, and what follows from that, is only a rough guide."]}, "run_times": {"this_property": ["r²SCAN relaxation in a fixed cell for the elastic constants, 5 runs (8 atoms, 2,000 k-points): from 9 s (3 steps) to 55 s (4 steps) on 16 vCPUs, summing to 2.8 min.", "r²SCAN single point for the elastic constants (8 atoms, 2,000 k-points): 19 s on 16 vCPUs (Intel Xeon).", "Together these used 49 vCPU-minutes."]}}